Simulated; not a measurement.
{"formula": "La6AgAu3", "space_group": "P2_1/m", "property": "electric field gradients and quadrupole couplings", "method": {"name": "r²SCAN", "program": "dft", "known_error": "These runs use's own PAW data, which differ from the ground state's."}, "notes": ["The gradients are for atoms at rest. Vzz is the tensor's principal value of largest size. A coupling is the size of eQVzz/h, for the isotope's tabulated quadrupole moment Q (Stone, IAEA, INDC(NDS)-0833, 2021). A site's number counts its element's sites in the structure's order.", "Spin–orbit coupling is left out, which can move the gradients at and beside Au. In our tests it moved some heavy elements' by next to nothing, and Bi's in Bi₂Se₃ by over half."], "caution": "Some of these results are doubtful; see the notes after them.", "structure": {"cell": {"a": 9.503, "b": 5.162, "c": 12.543, "beta": 105.79}, "sites": [["La", "2e", 0.0428, 0.25, 0.1075], ["La", "2e", 0.1443, 0.25, 0.7323], ["La", "2e", 0.3825, 0.25, 0.3661], ["La", "2e", 0.6298, 0.25, 0.8791], ["La", "2e", 0.6267, 0.25, 0.1419], ["La", "2e", 0.8086, 0.25, 0.4854], ["Ag", "2e", 0.4131, 0.25, 0.6354], ["Au", "2e", 0.0418, 0.25, 0.3573], ["Au", "2e", 0.2891, 0.25, 0.9818], ["Au", "2e", 0.8264, 0.25, 0.7351]], "relaxed_in": "r²SCAN", "starting_structure": "a calculated one from the Alexandria database"}, "values": {"sites": {"La1": {"Vzz_1e21_V_per_m2": -7.3, "asymmetry": 0.01, "isotope": "139La", "quadrupole_coupling_size_MHz": 36.4, "highest_NQR_line_MHz": 7.79}, "La2": {"Vzz_1e21_V_per_m2": -7.75, "asymmetry": 0.5, "isotope": "139La", "quadrupole_coupling_size_MHz": 38.6, "highest_NQR_line_MHz": 8.06}, "La3": {"Vzz_1e21_V_per_m2": 7.69, "asymmetry": 0.2, "isotope": "139La", "quadrupole_coupling_size_MHz": 38.3, "highest_NQR_line_MHz": 8.17}, "La4": {"Vzz_1e21_V_per_m2": 4.68, "asymmetry": 0.46, "isotope": "139La", "quadrupole_coupling_size_MHz": 23.3, "highest_NQR_line_MHz": 4.88}, "La5": {"Vzz_1e21_V_per_m2": -1.64, "asymmetry": 0.89, "isotope": "139La", "quadrupole_coupling_size_MHz": 8.16, "highest_NQR_line_MHz": 1.6}, "La6": {"Vzz_1e21_V_per_m2": 6.87, "asymmetry": 0.38, "isotope": "139La", "quadrupole_coupling_size_MHz": 34.2, "highest_NQR_line_MHz": 7.23}, "Ag": {"Vzz_1e21_V_per_m2": 7.05, "asymmetry": 0.58}, "Au1": {"Vzz_1e21_V_per_m2": 10.7, "asymmetry": 0.46, "Vzz_axis": "at 21° to its shortest bond (to La)", "isotope": "197Au", "quadrupole_coupling_size_MHz": 141, "highest_NQR_line_MHz": 73.1}, "Au2": {"Vzz_1e21_V_per_m2": 8.27, "asymmetry": 0.25, "Vzz_axis": "at 15° to its shortest bond (to La)", "isotope": "197Au", "quadrupole_coupling_size_MHz": 109, "highest_NQR_line_MHz": 55.3}, "Au3": {"Vzz_1e21_V_per_m2": 23.0, "asymmetry": 0.34, "Vzz_axis": "towards a neighbouring La", "isotope": "197Au", "quadrupole_coupling_size_MHz": 305, "highest_NQR_line_MHz": 155}}}, "ground_state": {"method": "r²SCAN", "program": "dft", "energy_above_hull_meV_per_atom": 38, "magnetic_order": "none"}, "notes_on_the_results": {"notes": ["By Löwdin's projections in the DFT code, Au1's d orbitals hold 9.54 electrons, and dxy + dx²−y² − (dxz + dyz)/2 − dz² is +0.01, with z along the axis of Vzz; Au2's d orbitals hold 9.50 electrons, and dxy + dx²−y² − (dxz + dyz)/2 − dz² is 0.00, with z along the axis of Vzz; Au3's d orbitals hold 9.53 electrons, and dxy + dx²−y² − (dxz + dyz)/2 − dz² is +0.04, with z along the axis of Vzz. These counts move charge from anions to cations, so they compare only between sites with like neighbours, and to about 0.03 electron. A positive imbalance makes Vzz more positive, but uneven p orbitals, which aren't counted, often outweigh it.", "The gradient at Au1, Au2 and Au3 is less sure than the known error says. Those of linear gold(I) were 11 to 38% too small, and those of square-planar gold(III) up to 1.9 mm/s off, most of all where the measured one is near zero.", "At La1, La2, La3, La4, La5, La6 and Ag, a coarser mesh of k-points may change the gradient by up to a quarter, or by 0.04 × 10²¹ V/m² where it is small.", "Where the asymmetry is near 1, Vzz's sign and axis say little."]}, "run_times": {"this_property": ["r²SCAN single point with electric field gradients (20 atoms, 320 k-points): 6.9 min on 16 vCPUs (Intel Xeon).", "r²SCAN single point with electric field gradients on a coarser k-mesh as a check (20 atoms, 150 k-points): 4.0 min on 4 vCPUs (Intel Xeon).", "r²SCAN single point (20 atoms, 150 k-points): 60 s on 16 vCPUs (Intel Xeon).", "Together these used 2.4 vCPU-hours."]}}